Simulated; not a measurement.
{"formula": "Nd2Ti2O7", "space_group": "P2_1", "property": "the electronic and static permittivities, Born charges and optical vibrations at Γ", "method": {"name": "the dielectric response, starting from the crystal as relaxed in PBEsol", "program": "our DFT code", "run_in": "PBEsol", "as_run": ["Our DFT code calculated the response to a field and the vibrations at Γ by perturbation theory in PBEsol, for the relaxed crystal."], "by_quantity": ["birefringence: PBEsol, of the electrons alone, at long wavelengths; in size", "refractive index: PBEsol, of the electrons alone, at long wavelengths"], "in_general": "Perturbation theory gives the electronic permittivity and, except in most magnets, the Born charges. Where it can't take the ground state's functional, another stands in. Harmonic vibrations give the ions' part. Against measurements, r²SCAN's electronic permittivity was typically 5% off (HSE06's 2%), at worst 31% high or 66% low, and the top frequency 3%. Across 120 crystals, r²SCAN's static permittivity was typically 4% off below 20, and 21% above. Our DFT code gives the electrons' response and force constants. A repeat uses VASP. Our own scripts take slopes where runs give only forces or Berry phases, impose symmetry and sum rules, find the modes, and apply Gonze and Lee's formulas.", "caveats": ["Our PAW files hold the 4f electrons of Nd in the core, as those of a trivalent ion, so its 4f moments and levels are left out unless a method treats that shell by name."]}, "notes": ["Our DFT code calculated the response to a field and the vibrations at Γ by perturbation theory in PBEsol, for the relaxed crystal."], "structure": {"cell": {"a": 7.636, "b": 5.452, "c": 13.046, "beta": 98.5}, "sites": [["Nd", "2a", 0.1451, 0, 0.0707], ["Nd", "2a", 0.2295, 0.5972, 0.4109], ["Nd", "2a", 0.2817, 0.1098, 0.6218], ["Nd", "2a", 0.3508, 0.5718, 0.882], ["Ti", "2a", 0.0313, 0.5937, 0.6192], ["Ti", "2a", 0.0724, 0.0707, 0.8201], ["Ti", "2a", 0.4149, 0.5624, 0.1742], ["Ti", "2a", 0.4719, 0.0956, 0.3782], ["O", "2a", 0.0222, 0.9117, 0.6827], ["O", "2a", 0.0437, 0.3337, 0.5191], ["O", "2a", 0.0779, 0.8012, 0.906], ["O", "2a", 0.1181, 0.3975, 0.7278], ["O", "2a", 0.1309, 0.2876, 0.9289], ["O", "2a", 0.1742, 0.6639, 0.1955], ["O", "2a", 0.2227, 0.0406, 0.3907], ["O", "2a", 0.2728, 0.6845, 0.5919], ["O", "2a", 0.3273, 0.002, 0.8062], ["O", "2a", 0.3729, 0.2772, 0.1119], ["O", "2a", 0.4097, 0.7705, 0.0579], ["O", "2a", 0.4325, 0.4155, 0.3188], ["O", "2a", 0.4666, 0.3347, 0.5208], ["O", "2a", 0.4957, 0.4018, 0.7308]], "relaxed_in": "PBEsol", "starting_structure": "a measured one from the Crystallography Open Database"}, "values": {"electronic_permittivity": 5.6, "static_permittivity": 37.4, "refractive_index": 2.366, "birefringence": 0.115, "lowest_optical_vibration_at_Γ_in_cm⁻¹": 61, "highest_vibration_at_Γ_without_the_longitudinal_shift_in_cm⁻¹": 801, "highest_vibration_at_Γ_with_the_longitudinal_shift_in_cm⁻¹": 830}, "notes_on_the_results": {"notes": ["Electronic permittivity ε∞, with the ions held: 5.75 along b, and from 5.25 to 5.80 in the plane of a and c, with a mean of 5.60. Well below the gap and above the vibrations, the mean gives a refractive index of 2.366, and the birefringence is 0.115.", "Born charges in e, as means over directions, with their range over an element's sites: Nd +3.90 to +4.35, Ti +5.44 to +5.64, O −3.01 to −2.55.", "Static permittivity, with the ions free and the cell held: 35.3 along b, and from 26.3 to 50.7 in the plane of a and c, with a mean of 37.4. Of the 31.8 that the ions add to the mean, 3.95 comes from the vibration at 210 cm⁻¹ (kinetic energy 49% O, 37% Ti and 15% Nd) and 2.66 from that at 242 cm⁻¹ (65% O and 28% Ti). The lowest vibration that adds 0.1 or more is at 61 cm⁻¹ (75% Nd, 13% O and 11% Ti), and adds 1.44. The polar vibrations' mean frequency, weighted by what each adds and taken over inverse squares, is 144 cm⁻¹.", "Optical vibrations at Γ, without the longitudinal shift, run from 61 to 801 cm⁻¹, and number 129. The lowest one's kinetic energy is 75% Nd, 13% O and 11% Ti, and the highest one's 86% O and 13% Ti. With the field that a long polar wave brings, the highest frequency in any direction is 830 cm⁻¹."]}, "run_times": {"this_calculation": ["Our DFT code, PBEsol DFPT Γ-point phonons, permittivity and Born charges with their ground state (44 atoms, 36 k-points, 144-point k-mesh for the field's response in a reduced basis): 2.4 h on 16 vCPUs (Intel Xeon)."]}}